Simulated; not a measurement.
{"formula": "SrNb6O16", "space_group": "Amm2", "property": "shifts of the vibrations at Γ with pressure", "method": {"name": "harmonic modes at Γ, from force constants by perturbation theory in r²SCAN, in cells with 2% less and more volume, with the shape and atoms relaxed", "program": "The DFT code, with our own scripts for the modes and their slopes", "known_error": "In our tests on 14 insulators without moments, half of 62 measured slopes, all under 10 cm⁻¹ per GPa, were met within 0.4, and nine in ten within 1.1."}, "notes": ["A Grüneisen parameter is −d ln ν/d ln V, and a slope is that times the frequency over the bulk modulus, both at zero pressure and 0 K.", "A line whose frequency is imaginary or zero is given no shift.", "Under 50 cm⁻¹ neither a Grüneisen parameter nor a slope counts as a value, since a small error in the forces can change them much.", "In our tests, two codes' Grüneisen parameters differed by up to 0.15 for lines above 170 cm⁻¹, and mostly by up to 0.4 for those from 90 to 150, and none under 90 was compared. For a line near 90 cm⁻¹ that pressure softens fast, they were −5.9 and −4.4.", "Polar modes are taken at their transverse frequencies.", "A negative frequency is an imaginary one.", "The remaining notes are on the crystal's structure and ground state.", "The gap in r²SCAN is typically 20 to 30% too narrow, by our tests."], "caution": "Some of these results are doubtful; see the notes after them.", "values": {"highest_mode_slope_cm-1_per_GPa": null, "highest_mode_gruneisen_parameter": null, "least_gruneisen_parameter_of_modes_from_50_cm-1": null, "modes": [{"frequency_cm-1": -204, "symmetry": "B1", "allowed_in": "Raman and infrared", "gruneisen_parameter": null, "slope_cm-1_per_GPa": null, "kinetic_energy_and_motion": "O 51%, Nb 48%; stretches Nb–O"}, {"frequency_cm-1": -162, "symmetry": "B1", "allowed_in": "Raman and infrared", "gruneisen_parameter": null, "slope_cm-1_per_GPa": null, "kinetic_energy_and_motion": "Nb 87%"}, {"frequency_cm-1": -149, "symmetry": "A2", "allowed_in": "Raman", "gruneisen_parameter": null, "slope_cm-1_per_GPa": null, "kinetic_energy_and_motion": "Nb 92%"}, {"frequency_cm-1": -74, "symmetry": "B1", "allowed_in": "Raman and infrared", "gruneisen_parameter": null, "slope_cm-1_per_GPa": null, "kinetic_energy_and_motion": "Nb 94%"}, {"frequency_cm-1": -41, "symmetry": "B1", "allowed_in": "Raman and infrared", "gruneisen_parameter": null, "slope_cm-1_per_GPa": null, "kinetic_energy_and_motion": "Nb 89%"}, {"frequency_cm-1": -37, "symmetry": "A2", "allowed_in": "Raman", "gruneisen_parameter": null, "slope_cm-1_per_GPa": null, "kinetic_energy_and_motion": "Nb 99%"}, {"frequency_cm-1": 44, "symmetry": "B2", "allowed_in": "Raman and infrared", "gruneisen_parameter": null, "slope_cm-1_per_GPa": null, "kinetic_energy_and_motion": "Nb 44%, Sr 28%, O 28%"}, {"frequency_cm-1": 98, "symmetry": "A1", "allowed_in": "Raman and infrared", "gruneisen_parameter": null, "slope_cm-1_per_GPa": null, "kinetic_energy_and_motion": "Nb 76%, O 21%"}, {"frequency_cm-1": 101, "symmetry": "B2", "allowed_in": "Raman and infrared", "gruneisen_parameter": null, "slope_cm-1_per_GPa": null, "kinetic_energy_and_motion": "Sr 39%, O 36%, Nb 25%"}, {"frequency_cm-1": 113, "symmetry": "B2", "allowed_in": "Raman and infrared", "gruneisen_parameter": null, "slope_cm-1_per_GPa": null, "kinetic_energy_and_motion": "O 46%, Nb 37%, Sr 17%"}, {"frequency_cm-1": 126, "symmetry": "A1", "allowed_in": "Raman and infrared", "gruneisen_parameter": null, "slope_cm-1_per_GPa": null, "kinetic_energy_and_motion": "O 55%, Sr 38%"}, {"frequency_cm-1": 133, "symmetry": "B2", "allowed_in": "Raman and infrared", "gruneisen_parameter": null, "slope_cm-1_per_GPa": null, "kinetic_energy_and_motion": "O 64%, Nb 36%"}, {"frequency_cm-1": 139, "symmetry": "B2", "allowed_in": "Raman and infrared", "gruneisen_parameter": null, "slope_cm-1_per_GPa": null, "kinetic_energy_and_motion": "O 68%, Nb 31%"}, {"frequency_cm-1": 141, "symmetry": "B1", "allowed_in": "Raman and infrared", "gruneisen_parameter": null, "slope_cm-1_per_GPa": null, "kinetic_energy_and_motion": "Sr 83%"}, {"frequency_cm-1": 145, "symmetry": "A1", "allowed_in": "Raman and infrared", "gruneisen_parameter": null, "slope_cm-1_per_GPa": null, "kinetic_energy_and_motion": "O 42%, Nb 40%, Sr 18%"}, {"frequency_cm-1": 163, "symmetry": "B2", "allowed_in": "Raman and infrared", "gruneisen_parameter": null, "slope_cm-1_per_GPa": null, "kinetic_energy_and_motion": "O 61%, Nb 39%"}, {"frequency_cm-1": 169, "symmetry": "A1", "allowed_in": "Raman and infrared", "gruneisen_parameter": null, "slope_cm-1_per_GPa": null, "kinetic_energy_and_motion": "O 61%, Nb 28%"}, {"frequency_cm-1": 173, "symmetry": "B2", "allowed_in": "Raman and infrared", "gruneisen_parameter": null, "slope_cm-1_per_GPa": null, "kinetic_energy_and_motion": "Nb 72%, O 28%"}, {"frequency_cm-1": 186, "symmetry": "B1", "allowed_in": "Raman and infrared", "gruneisen_parameter": null, "slope_cm-1_per_GPa": null, "kinetic_energy_and_motion": "O 97%"}, {"frequency_cm-1": 191, "symmetry": "A2", "allowed_in": "Raman", "gruneisen_parameter": null, "slope_cm-1_per_GPa": null, "kinetic_energy_and_motion": "O 91%"}, {"frequency_cm-1": 195, "symmetry": "B2", "allowed_in": "Raman and infrared", "gruneisen_parameter": null, "slope_cm-1_per_GPa": null, "kinetic_energy_and_motion": "O 82%, Nb 17%"}, {"frequency_cm-1": 197, "symmetry": "A1", "allowed_in": "Raman and infrared", "gruneisen_parameter": null, "slope_cm-1_per_GPa": null, "kinetic_energy_and_motion": "O 72%, Nb 28%"}, {"frequency_cm-1": 204, "symmetry": "B1", "allowed_in": "Raman and infrared", "gruneisen_parameter": null, "slope_cm-1_per_GPa": null, "kinetic_energy_and_motion": "O 92%"}, {"frequency_cm-1": 212, "symmetry": "A1", "allowed_in": "Raman and infrared", "gruneisen_parameter": null, "slope_cm-1_per_GPa": null, "kinetic_energy_and_motion": "O 68%, Nb 28%"}, {"frequency_cm-1": 213, "symmetry": "A1", "allowed_in": "Raman and infrared", "gruneisen_parameter": null, "slope_cm-1_per_GPa": null, "kinetic_energy_and_motion": "Nb 50%, O 39%"}, {"frequency_cm-1": 228, "symmetry": "B2", "allowed_in": "Raman and infrared", "gruneisen_parameter": null, "slope_cm-1_per_GPa": null, "kinetic_energy_and_motion": "O 60%, Nb 40%"}, {"frequency_cm-1": 247, "symmetry": "A1", "allowed_in": "Raman and infrared", "gruneisen_parameter": null, "slope_cm-1_per_GPa": null, "kinetic_energy_and_motion": "O 74%, Nb 23%"}, {"frequency_cm-1": 252, "symmetry": "A2", "allowed_in": "Raman", "gruneisen_parameter": null, "slope_cm-1_per_GPa": null, "kinetic_energy_and_motion": "O 100%"}, {"frequency_cm-1": 259, "symmetry": "B2", "allowed_in": "Raman and infrared", "gruneisen_parameter": null, "slope_cm-1_per_GPa": null, "kinetic_energy_and_motion": "O 94%"}, {"frequency_cm-1": 264, "symmetry": "A2", "allowed_in": "Raman", "gruneisen_parameter": null, "slope_cm-1_per_GPa": null, "kinetic_energy_and_motion": "O 100%"}, {"frequency_cm-1": 266, "symmetry": "A1", "allowed_in": "Raman and infrared", "gruneisen_parameter": null, "slope_cm-1_per_GPa": null, "kinetic_energy_and_motion": "O 72%, Nb 27%"}, {"frequency_cm-1": 267, "symmetry": "B1", "allowed_in": "Raman and infrared", "gruneisen_parameter": null, "slope_cm-1_per_GPa": null, "kinetic_energy_and_motion": "O 96%"}, {"frequency_cm-1": 285, "symmetry": "B2", "allowed_in": "Raman and infrared", "gruneisen_parameter": null, "slope_cm-1_per_GPa": null, "kinetic_energy_and_motion": "O 66%, Nb 31%"}, {"frequency_cm-1": 300, "symmetry": "B1", "allowed_in": "Raman and infrared", "gruneisen_parameter": null, "slope_cm-1_per_GPa": null, "kinetic_energy_and_motion": "O 97%"}, {"frequency_cm-1": 306, "symmetry": "A2", "allowed_in": "Raman", "gruneisen_parameter": null, "slope_cm-1_per_GPa": null, "kinetic_energy_and_motion": "O 100%"}, {"frequency_cm-1": 310, "symmetry": "B1", "allowed_in": "Raman and infrared", "gruneisen_parameter": null, "slope_cm-1_per_GPa": null, "kinetic_energy_and_motion": "O 99%"}, {"frequency_cm-1": 319, "symmetry": "A1", "allowed_in": "Raman and infrared", "gruneisen_parameter": null, "slope_cm-1_per_GPa": null, "kinetic_energy_and_motion": "O 83%, Nb 17%"}, {"frequency_cm-1": 328, "symmetry": "B2", "allowed_in": "Raman and infrared", "gruneisen_parameter": null, "slope_cm-1_per_GPa": null, "kinetic_energy_and_motion": "Nb 63%, O 37%"}, {"frequency_cm-1": 334, "symmetry": "A1", "allowed_in": "Raman and infrared", "gruneisen_parameter": null, "slope_cm-1_per_GPa": null, "kinetic_energy_and_motion": "O 76%, Nb 23%"}, {"frequency_cm-1": 337, "symmetry": "B2", "allowed_in": "Raman and infrared", "gruneisen_parameter": null, "slope_cm-1_per_GPa": null, "kinetic_energy_and_motion": "O 95%"}, {"frequency_cm-1": 352, "symmetry": "A1", "allowed_in": "Raman and infrared", "gruneisen_parameter": null, "slope_cm-1_per_GPa": null, "kinetic_energy_and_motion": "O 73%, Nb 27%"}, {"frequency_cm-1": 368, "symmetry": "A1", "allowed_in": "Raman and infrared", "gruneisen_parameter": null, "slope_cm-1_per_GPa": null, "kinetic_energy_and_motion": "O 66%, Nb 33%"}, {"frequency_cm-1": 372, "symmetry": "B2", "allowed_in": "Raman and infrared", "gruneisen_parameter": null, "slope_cm-1_per_GPa": null, "kinetic_energy_and_motion": "O 55%, Nb 45%"}, {"frequency_cm-1": 399, "symmetry": "A1", "allowed_in": "Raman and infrared", "gruneisen_parameter": null, "slope_cm-1_per_GPa": null, "kinetic_energy_and_motion": "O 65%, Nb 34%"}, {"frequency_cm-1": 408, "symmetry": "B1", "allowed_in": "Raman and infrared", "gruneisen_parameter": null, "slope_cm-1_per_GPa": null, "kinetic_energy_and_motion": "O 98%"}, {"frequency_cm-1": 414, "symmetry": "B2", "allowed_in": "Raman and infrared", "gruneisen_parameter": null, "slope_cm-1_per_GPa": null, "kinetic_energy_and_motion": "O 87%"}, {"frequency_cm-1": 427, "symmetry": "A1", "allowed_in": "Raman and infrared", "gruneisen_parameter": null, "slope_cm-1_per_GPa": null, "kinetic_energy_and_motion": "O 66%, Nb 34%"}, {"frequency_cm-1": 449, "symmetry": "A2", "allowed_in": "Raman", "gruneisen_parameter": null, "slope_cm-1_per_GPa": null, "kinetic_energy_and_motion": "O 100%; stretches Nb–O"}, {"frequency_cm-1": 453, "symmetry": "B2", "allowed_in": "Raman and infrared", "gruneisen_parameter": null, "slope_cm-1_per_GPa": null, "kinetic_energy_and_motion": "O 86%; stretches Nb–O"}, {"frequency_cm-1": 454, "symmetry": "A1", "allowed_in": "Raman and infrared", "gruneisen_parameter": null, "slope_cm-1_per_GPa": null, "kinetic_energy_and_motion": "O 83%, Nb 17%; stretches Nb–O"}, {"frequency_cm-1": 461, "symmetry": "B1", "allowed_in": "Raman and infrared", "gruneisen_parameter": null, "slope_cm-1_per_GPa": null, "kinetic_energy_and_motion": "O 100%; stretches Nb–O"}, {"frequency_cm-1": 470, "symmetry": "A2", "allowed_in": "Raman", "gruneisen_parameter": null, "slope_cm-1_per_GPa": null, "kinetic_energy_and_motion": "O 100%; stretches Nb–O"}, {"frequency_cm-1": 488, "symmetry": "B2", "allowed_in": "Raman and infrared", "gruneisen_parameter": null, "slope_cm-1_per_GPa": null, "kinetic_energy_and_motion": "O 96%; stretches Nb–O"}, {"frequency_cm-1": 512, "symmetry": "A1", "allowed_in": "Raman and infrared", "gruneisen_parameter": null, "slope_cm-1_per_GPa": null, "kinetic_energy_and_motion": "O 81%, Nb 19%"}, {"frequency_cm-1": 515, "symmetry": "B1", "allowed_in": "Raman and infrared", "gruneisen_parameter": null, "slope_cm-1_per_GPa": null, "kinetic_energy_and_motion": "O 100%; stretches Nb–O"}, {"frequency_cm-1": 524, "symmetry": "B1", "allowed_in": "Raman and infrared", "gruneisen_parameter": null, "slope_cm-1_per_GPa": null, "kinetic_energy_and_motion": "O 100%; stretches Nb–O"}, {"frequency_cm-1": 532, "symmetry": "B2", "allowed_in": "Raman and infrared", "gruneisen_parameter": null, "slope_cm-1_per_GPa": null, "kinetic_energy_and_motion": "O 99%; stretches Nb–O"}, {"frequency_cm-1": 575, "symmetry": "B2", "allowed_in": "Raman and infrared", "gruneisen_parameter": null, "slope_cm-1_per_GPa": null, "kinetic_energy_and_motion": "O 98%; stretches Nb–O"}, {"frequency_cm-1": 576, "symmetry": "A1", "allowed_in": "Raman and infrared", "gruneisen_parameter": null, "slope_cm-1_per_GPa": null, "kinetic_energy_and_motion": "O 94%; stretches Nb–O"}, {"frequency_cm-1": 629, "symmetry": "A1", "allowed_in": "Raman and infrared", "gruneisen_parameter": null, "slope_cm-1_per_GPa": null, "kinetic_energy_and_motion": "O 93%; stretches Nb–O"}, {"frequency_cm-1": 645, "symmetry": "B2", "allowed_in": "Raman and infrared", "gruneisen_parameter": null, "slope_cm-1_per_GPa": null, "kinetic_energy_and_motion": "O 95%; stretches Nb–O"}, {"frequency_cm-1": 674, "symmetry": "A1", "allowed_in": "Raman and infrared", "gruneisen_parameter": null, "slope_cm-1_per_GPa": null, "kinetic_energy_and_motion": "O 96%; stretches Nb–O"}, {"frequency_cm-1": 803, "symmetry": "B2", "allowed_in": "Raman and infrared", "gruneisen_parameter": null, "slope_cm-1_per_GPa": null, "kinetic_energy_and_motion": "O 97%; stretches Nb–O"}, {"frequency_cm-1": 841, "symmetry": "A1", "allowed_in": "Raman and infrared", "gruneisen_parameter": null, "slope_cm-1_per_GPa": null, "kinetic_energy_and_motion": "O 95%; stretches Nb–O"}, {"frequency_cm-1": 871, "symmetry": "B2", "allowed_in": "Raman and infrared", "gruneisen_parameter": null, "slope_cm-1_per_GPa": null, "kinetic_energy_and_motion": "O 95%; stretches Nb–O"}, {"frequency_cm-1": 872, "symmetry": "A1", "allowed_in": "Raman and infrared", "gruneisen_parameter": null, "slope_cm-1_per_GPa": null, "kinetic_energy_and_motion": "O 96%; stretches Nb–O"}], "bulk_modulus_GPa": 179, "percent_change_of_axes_for_1_percent_of_volume": {"a": 0.21, "b": 0.44, "c": 0.35}}, "structure": {"cell": {"a": 3.862, "b": 10.36, "c": 14.839}, "sites": [["Sr", "2a", 0, 0, -0.0004], ["Nb", "2b", 0.5, 0, 0.1915], ["Nb", "2b", 0.5, 0, 0.4052], ["Nb", "4e", 0.5, 0.1817, 0.8369], ["Nb", "4e", 0.5, 0.1869, 0.5837], ["O", "2a", 0, 0, 0.1748], ["O", "2a", 0, 0, 0.396], ["O", "2b", 0.5, 0, 0.5417], ["O", "2b", 0.5, 0, 0.8864], ["O", "4d", 0, 0.1716, 0.8601], ["O", "4d", 0, 0.1861, 0.5863], ["O", "4e", 0.5, 0.1242, 0.288], ["O", "4e", 0.5, 0.1277, 0.0845], ["O", "4e", 0.5, 0.1483, 0.7145], ["O", "4e", 0.5, 0.1926, 0.4452]], "relaxed_in": "r²SCAN", "starting_structure": "a calculated one from the Materials Project"}, "ground_state": {"method": "r²SCAN", "program": "dft", "energy_above_hull_meV_per_atom": 19, "magnetic_order": "none"}, "notes_on_the_results": {"notes": ["The lines at 44, 98, 126, 139 and 173 cm⁻¹ move too unevenly on the two sides to have a single slope. Squeezing and stretching give Grüneisen parameters of −3.20 and −8.03 at 44 cm⁻¹; 2.41 and −2.26 at 98 cm⁻¹; −1.26 and −3.40 at 126 cm⁻¹; −0.73 and −2.48 at 139 cm⁻¹; 1.32 and 0.36 at 173 cm⁻¹. Any other figure for such a line is the mean of the two sides', and counts as no value.", "An imaginary frequency means that in r²SCAN the crystal would distort along that vibration. Moving the atoms along the vibration at 204i cm⁻¹ would lower the space group to Cm.", "No shift counts as a value, since the structure is unstable as calculated.", "Its harmonic spectrum, by frozen waves, has a mode of 203i cm⁻¹ at Γ, so the crystal may distort at 0 K, and all of this is for the undistorted structure."]}, "run_times": {"this_property": ["r²SCAN relaxation in a fixed cell, 8 runs (23 atoms, 128 k-points): from 22 s (4 steps) to 42 s (7 steps) on 16 vCPUs (AMD EPYC), summing to 4.7 min.", "r²SCAN DFPT Γ-point phonons with their ground state, 3 runs (23 atoms, 63 k-points): 71 to 86 s each on 16 vCPUs (AMD EPYC), summing to 3.9 min.", "Together these used 2.3 vCPU-hours."]}}